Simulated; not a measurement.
{"formula": "CsNpNbO6", "space_group": "Imma", "property": "altermagnetism and spin splitting", "method": {"name": "r²SCAN+U (U = 1 eV on Np)", "program": "dft", "known_error": "Its classing of a given order agreed with a second analysis for all 137 antiferromagnets in our tests, so it is as sure as the calculated order and structure."}, "notes": ["The values leave out spin–orbit coupling.", "The remaining notes are on the crystal's structure and ground state.", "The moments on neptunium are the spins alone, without the orbital moment, which opposes the spin and is usually as large or larger. The real moments on neptunium, and their order, may be quite different, or they may vanish.", "With spin–orbit coupling a gap in r²SCAN+U is usually too narrow, so it needn't be nearer the real one than the gap without.", "r²SCAN+U can choose the wrong magnetic order, or give one to a crystal that really has none."], "caution": "The crystal's structure or ground state is in some doubt; see the notes after the results.", "structure": {"cell": {"a": 7.436, "b": 7.787, "c": 10.713}, "sites": [["Cs", "4e", 0, 0.25, 0.6164], ["Np", "4a", 0, 0, 0], ["Nb", "4c", 0.25, 0.25, 0.25], ["O", "4e", 0, 0.25, 0.3056], ["O", "4e", 0, 0.25, 0.9262], ["O", "16j", 0.194, 0.0671, 0.1253]], "relaxed_in": "r²SCAN+U (U = 1 eV on Np)", "starting_structure": "a calculated one from the Alexandria database"}, "values": {"is_altermagnet": false, "largest_spin_moment_within_a_sphere_μB": 1.05, "best_other_order_less_best_altermagnet_meV_per_magnetic_atom": -1.4}, "ground_state": {"method": "r²SCAN+U", "program": "dft", "energy_above_hull_meV_per_atom": 0, "magnetic_order": "antiferromagnetic"}, "notes_on_the_results": {"notes": ["In the calculated order, spins are opposed in all of the Np–Np pairs at 3.89 Å. The real crystal's pattern can be another.", "It isn't an altermagnet, since a translation takes one spin's atoms to the other's, which makes the two spins' bands the same at every k-point. Of the orders that were searched, the best altermagnet lies 1.4 meV per Np higher. That compares the best order of each sort on the structure and k-points of the search's rougher runs, and so leaves out what each gains by relaxing.", "The remaining notes are on the crystal's structure and ground state.", "The ground state's band edges weren't searched for again with spin–orbit coupling, so its gap with that may be too wide."]}}